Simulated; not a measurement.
{"material": "amorphous Ag₁₃P₉Te₇₃Se₅", "nominal_atomic_percent": {"Ag": 13.0, "P": 9.0, "Se": 5.0, "Te": 73.0}, "how_its_cells_were_made": "The learned potential PET-MAD-S 1.6 cooled 6 melts of about 100 atoms (starting temperature 1200 to 1300 K) at 13 to 14 K/ps, under 1 GPa and with its pressure corrected to DFT's, to 45% of their starting temperature, and then to 300 K in a few ps. VASP, in r²SCAN+rVV10 without spin, then relaxed each glass's atoms and volume at 0 K. The melts were cooled under a load, which was chosen to bring six trial glasses near their measured densities. So fast a quench leaves more disorder than a real glass has, and the composition may really crystallise or unmix.", "cell": "Number 2 of 6. One cell's values scatter about the glass's.", "atoms_in_the_cell": {"Ag": 13, "P": 9, "Se": 5, "Te": 73}, "structure": {"method": "A learned potential's quench, last relaxed in r²SCAN+rVV10 by our DFT code.", "cubic_cell_side_angstrom": 14.699, "positions_angstrom": {"Ag": [[10.36, 13.69, 5.94], [3.88, 10.42, 0.71], [1.33, 1.27, 13.34], [5.17, 8.38, 8.54], [3.41, 3.64, 4.77], [6.9, 9.36, 10.58], [10.17, 4.81, 4.42], [6.08, 8.9, 3.98], [6.66, 12.05, 8.41], [2.63, 7.8, 9.74], [4.25, 7.78, 5.85], [9.49, 0.15, 3.3], [13.44, 8.06, 13.24]], "P": [[13.74, 0.8, 12.0], [9.12, 9.03, 13.46], [14.68, 1.96, 0.81], [13.67, 0.15, 9.85], [4.37, 0.12, 3.75], [12.32, 13.98, 12.75], [9.41, 3.04, 0.83], [13.22, 1.79, 5.34], [9.06, 11.79, 9.32]], "Se": [[7.22, 2.64, 10.08], [4.36, 12.8, 13.96], [13.33, 0.3, 1.6], [9.01, 5.3, 0.87], [0.22, 12.93, 10.11]], "Te": [[11.06, 13.06, 8.59], [14.17, 5.31, 2.86], [5.29, 1.6, 7.83], [8.73, 6.1, 8.5], [13.65, 8.31, 8.17], [2.0, 5.4, 8.53], [14.16, 9.11, 4.59], [7.97, 8.92, 1.03], [11.99, 6.08, 8.46], [13.17, 4.07, 0.41], [13.19, 11.4, 11.49], [5.18, 3.87, 13.7], [7.25, 1.57, 4.39], [3.62, 1.94, 0.44], [1.79, 10.64, 4.55], [8.47, 7.17, 4.1], [8.85, 4.96, 11.68], [0.41, 9.06, 0.8], [10.85, 2.57, 2.81], [8.19, 3.68, 6.05], [9.51, 9.36, 9.59], [12.72, 12.9, 4.46], [10.8, 1.73, 6.24], [3.24, 1.08, 5.82], [14.3, 14.41, 6.18], [4.15, 10.18, 10.5], [6.75, 6.81, 11.97], [10.59, 0.86, 13.69], [2.49, 9.47, 7.2], [14.59, 9.03, 10.73], [11.08, 6.73, 0.25], [3.63, 11.87, 8.29], [4.95, 5.13, 2.78], [9.34, 12.57, 11.69], [3.07, 7.07, 12.44], [5.88, 5.78, 8.74], [6.65, 9.81, 6.61], [0.69, 5.77, 13.81], [3.8, 14.61, 10.19], [5.56, 8.21, 14.56], [6.69, 1.37, 12.42], [11.39, 10.05, 13.96], [7.11, 14.45, 6.83], [7.05, 2.73, 1.64], [0.87, 1.58, 9.0], [9.07, 8.45, 6.72], [5.75, 5.28, 5.79], [3.78, 4.09, 11.25], [12.75, 10.75, 6.37], [4.61, 12.43, 4.54], [1.0, 3.73, 11.74], [1.35, 11.57, 1.75], [1.02, 2.84, 2.96], [8.74, 12.26, 4.24], [2.37, 13.46, 12.49], [12.58, 3.05, 12.0], [14.17, 3.42, 7.02], [7.51, 10.94, 12.9], [5.76, 0.08, 0.37], [2.13, 5.93, 5.81], [10.44, 11.0, 2.38], [11.36, 2.59, 8.9], [2.13, 9.61, 13.33], [9.25, 0.97, 9.71], [2.2, 14.63, 2.48], [13.76, 13.05, 14.65], [11.22, 6.36, 12.08], [10.94, 8.37, 3.43], [12.63, 5.54, 5.5], [9.25, 13.82, 0.66], [3.82, 7.62, 2.96], [5.93, 11.23, 2.4], [6.28, 13.63, 10.88]]}}, "density": {"method": "The volume that VASP's r²SCAN+rVV10 gave after the learned potential's quench.", "known_error": "It was about 4% under the measured density in 32 chalcogenide glasses and films.", "g_per_cm3": 5.96}, "thermal_conductivity": {"method": "Calculated by the harmonic theory of Allen and Feldman, in r²SCAN+rVV10 without spin, by our plane-wave PAW DFT code. That relaxed the cell's atoms again at its volume, to 0.003 eV/Å, and found its force constants by perturbation theory, at 420 eV and Γ. They were interpolated to 4×4×4 wavevectors. The long-ranged forces of the Born charges are left out in this cell, where the filled and empty levels at that k-point, which may be a defect's, lie within 0.5 eV, and the levels there are smeared by 0.05 eV. A mode's diffusivity sums its couplings to the others by the heat flux, and we gave that sum's delta function a Gaussian's standard deviation of 0.27 meV, which is four spacings of the lower half of the modes. The modes have Bose–Einstein statistics, and the structure is frozen at every temperature. Anharmonicity, the long free paths of sound waves, any electrons' heat and a film's interfaces are left out.", "known_error": "It usually reads low, and it failed its check on changes. For about 35 chalcogenide glasses and films at room temperature, it gave a median of about 0.75 of the measured value, and 0.6 to 1.15 for eight in ten. Most bulk selenides read about 0.7, as did Ge₂Sb₂Te₅, the best-measured film, while one laboratory's films and two Te-rich glasses mostly read high. It followed the changes among bulk Ge–Ga–Se glasses, but among like tellurides it did worse than assuming none. Other temperatures are unchecked, and many such glasses soften or crystallise below 600 K.", "cautions": ["Some of these results are doubtful; see the notes after them."], "at_300_k_w_per_m_k": 0.167, "along_x_y_and_z_at_300_k_w_per_m_k": [0.148, 0.167, 0.187], "by_temperature_w_per_m_k": {"100 K": 0.158, "150 K": 0.164, "200 K": 0.166, "250 K": 0.167, "300 K": 0.167, "400 K": 0.168, "500 K": 0.168, "600 K": 0.168}, "notes_on_the_results": {"cautions": ["In this cell, some interpolated modes away from Γ are imaginary, and are left out."]}}, "run_times": ["r²SCAN+rVV10 relaxation, perturbation theory and Allen–Feldman sums in our DFT code (100 atoms): 4,237 s on 16 vCPUs (AMD EPYC)."]}